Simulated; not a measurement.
{"formula": "NaPF6", "space_group": "Fm-3m", "property": "Seebeck coefficient against doping and temperature", "of": {"carriers": "electrons"}, "method": {"name": "Boltzmann equation at a constant relaxation time, on HSE06's bands with spin–orbit coupling, as our own script fitted them to its levels and r²SCAN's", "program": "The DFT code and BoltzTraP2 26.3.1", "known_error": "In our only tests with gaps over 1 eV in r²SCAN, on three oxides and TiCoSb, whose gaps reach 2.2 eV, it fell short of all 14 measured coefficients, typically by a third."}, "notes": ["BoltzTraP2 interpolated the bands from 37 k-points that symmetry leaves distinct, and misses further points near the edges by about 1 meV.", "Each mass is that of one parabolic band with as many electrons and the same conductivity or Seebeck coefficient.", "While one sign of carrier conducts, the coefficient depends on how the relaxation time changes with energy, and not on its length. The second set of values has scattering in proportion to the density of states, which in doped crystals missed measurements by more, nearly always falling short, and sometimes had the wrong sign.", "The highest power factor is sought among the dopings of 10¹⁷ to 10²¹ per cm³ that give the coefficient the carriers' own sign, and leave the Fermi level within 0.5 eV of the gap.", "Doping only moves the Fermi level in the static crystal's bands, which is crude at 10²¹ per cm³. Phonon drag and polarons are left out, and whether the crystal can be so doped or so heated isn't calculated.", "The remaining notes are on the crystal's structure and ground state.", "A real form can lie above another if it is made at high pressure or temperature. DFT can also misrank two forms, as r²SCAN puts rutile above anatase, and hcp Co above bcc.", "The gap of a halide in r²SCAN is typically 25 to 35% too narrow, by our tests."], "caution": "Some of these results are doubtful; see the notes after them.", "values": {"net_doping_per_cm3": [1e+18, 1e+19, 1e+20, 1e+21], "seebeck_coefficient_microvolt_per_K": {"300 K": [-435, -242, -85, null], "600 K": [-525, -329, -148, null], "900 K": [-578, -381, -193, null]}, "seebeck_coefficient_with_scattering_by_density_of_states_microvolt_per_K": {"300 K": [-385, -197, -58, null], "600 K": [-478, -283, -111, null], "900 K": [-531, -334, -152, null]}, "conductivity_over_relaxation_time_1e18_per_ohm_m_s": {"300 K": [0.044, 0.44, 4.3, null], "600 K": [0.043, 0.43, 4.3, null], "900 K": [0.043, 0.43, 4.2, null]}, "fermi_level_above_the_conduction_band_bottom_eV": {"300 K": [-0.06, 0.0, 0.12, null], "600 K": [-0.19, -0.06, 0.1, null], "900 K": [-0.33, -0.14, 0.07, null]}, "conductivity_mass_in_electron_masses": {"300 K": [0.64, 0.64, 0.65, null], "600 K": [0.65, 0.65, 0.66, null], "900 K": [0.66, 0.66, 0.67, null]}, "seebeck_mass_in_electron_masses": {"300 K": [0.63, 0.64, 0.64, null], "600 K": [0.64, 0.64, 0.64, null], "900 K": [0.64, 0.64, 0.65, null]}, "highest_power_factor_over_relaxation_time_1e10_W_per_m_K2_s": {"300 K": 3.3, "600 K": 9.4, "900 K": 17}, "doping_at_that_power_factor_per_cm3": {"300 K": 4e+19, "600 K": 1e+20, "900 K": 2e+20}, "seebeck_coefficient_at_that_power_factor_microvolt_per_K": {"300 K": -131, "600 K": -130, "900 K": -133}, "gap_of_these_bands_eV": 9.79}, "structure": {"cell": {"a": 7.759}, "sites": [["Na", "4a", 0, 0, 0], ["P", "4b", 0.5, 0.5, 0.5], ["F", "24e", 0.292, 0, 0]], "relaxed_in": "r²SCAN", "starting_structure": "a measured one from the Crystallography Open Database"}, "ground_state": {"method": "r²SCAN", "program": "dft", "energy_above_hull_meV_per_atom": 8, "magnetic_order": "none"}, "notes_on_the_results": {"notes": ["The bands are r²SCAN's, corrected by a fit to HSE06's own levels at 39 k-points. Near the edges the fit misses a point that is left out of it by about 1 meV, on average.", "The bands have a gap of 9.79 eV, against a gap of 8.39 eV in r²SCAN with spin–orbit coupling.", "Within 0.3 eV of their bottom, the conduction bands have minima at Γ (one valley).", "A null Seebeck coefficient at one doping is where the Fermi level would lie over 0.5 eV beyond the gap, which wasn't calculated.", "The remaining notes are on the crystal's structure and ground state.", "Its volume ends 6% larger than in the measured structure from which it began, which is beyond the usual error.", "The crystal lies 8 meV per atom above another structure of this formula, one built by analogy with a form of NaAsF₆, in space group R-3."]}, "run_times": {"this_property": ["r²SCAN+SOC single point with band energies, 4 runs (8 atoms, 5×5×5 k-mesh): from 7 s (bands at 2 k-points) to 9 s (bands at 20 k-points) on 4 vCPUs (AMD EPYC), summing to 30 s.", "r²SCAN+SOC single point with band energies (8 atoms, 5×5×5 k-mesh, bands at 38 k-points): 7 s on 16 vCPUs (AMD EPYC).", "Gaussian-process model of a hybrid's correction to the bands, 3 runs: 1 s each on 4 vCPUs (AMD EPYC), summing to 3 s.", "HSE06+SOC single point with band energies, 2 runs (8 atoms, 4×4×4 k-mesh, light settings): 30 s (bands at 6 k-points) and 40 s (bands at 25 k-points) on 16 vCPUs (AMD EPYC).", "BoltzTraP2, band interpolation and Boltzmann transport (8 atoms, 10 bands, 37 irreducible k-points): 8 s on 4 vCPUs (AMD EPYC).", "BoltzTraP2, band interpolation and search for valleys (8 atoms, 10 bands, 37 irreducible k-points): 3 s on 4 vCPUs (AMD EPYC).", "Together these used 23 vCPU-minutes."]}}